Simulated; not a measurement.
{"formula": "RbRuCl6", "space_group": "R-3m", "property": "electric field gradients and quadrupole couplings", "method": {"name": "r²SCAN+rVV10", "program": "dft", "known_error": "In our tests on 74 crystals, none a known magnet or with a U, 83 quadrupole couplings lay typically 10% from the measured ones, but small ones can be far off, and in four salts with nearly degenerate d orbitals Fe's Mössbauer splittings were mostly 1.6 to 3 times too large."}, "notes": ["The gradients are for atoms at rest. Vzz is the tensor's principal value of largest size. A coupling is the size of eQVzz/h, for the isotope's tabulated quadrupole moment Q (Stone, IAEA, INDC(NDS)-0833, 2021).", "The gradients are those of the magnetic state, whose order, uneven filling of the orbitals or slight distortion can give a site a gradient or an asymmetry that the structure's symmetry forbids. Where it makes a site's atoms differ, the largest is given. An NQR line leaves out the hyperfine field of that order, which would split it.", "The remaining notes are on the crystal's structure and ground state.", "Without a U, the gap in r²SCAN+rVV10 of a compound with moments on an open d shell can be several times too narrow.", "r²SCAN+rVV10 can choose the wrong magnetic order, or give one to a crystal that really has none."], "caution": "The crystal's structure or ground state is in some doubt; see the notes after the results.", "structure": {"cell": {"a": 9.354, "c": 8.361}, "sites": [["Rb", "3a", 0, 0, 0], ["Ru", "3b", 0, 0, 0.5], ["Cl", "18h", 0.1158, 0.8842, 0.6598]], "relaxed_in": "r²SCAN+rVV10", "starting_structure": "a calculated one, made by putting other elements into a structure from the Materials Project or the Crystallography Open Database and relaxing it with the learned potential PET-OMat"}, "values": {"sites": {"Rb": {"Vzz_1e21_V_per_m2": -1.49, "asymmetry": 0.0, "isotope": "87Rb", "quadrupole_coupling_size_MHz": 4.81, "highest_NQR_line_MHz": 2.4}, "Ru": {"Vzz_1e21_V_per_m2": 1.24, "asymmetry": 0.0, "isotope": "101Ru", "quadrupole_coupling_size_MHz": 13.8, "highest_NQR_line_MHz": 4.13}, "Cl": {"Vzz_1e21_V_per_m2": 18.9, "asymmetry": 0.04, "Vzz_axis": "towards a neighbouring Ru", "isotope": "35Cl", "quadrupole_coupling_size_MHz": 37.3, "highest_NQR_line_MHz": 18.7}}}, "ground_state": {"method": "r²SCAN+rVV10", "program": "dft", "energy_above_hull_meV_per_atom": 25, "magnetic_order": "antiferromagnetic"}, "notes_on_the_results": {"notes": ["Among the atoms of Cl, Vzz lies along 3 different directions.", "By Löwdin's projections, Cl's p orbital along the axis of Vzz holds 1.58 electrons, and the two across it 1.88 each on average. These counts move charge from anions to cations, so they compare only between sites with like neighbours, and to about 0.03 electron. In our tests such counts followed large changes of a gradient, but not always those of about 10%.", "The remaining notes are on the crystal's structure and ground state.", "The crystal lies 25 meV per atom above another structure of this formula, one from our own calculations in space group C2/c.", "The ground state leaves out spin–orbit coupling, which is strong on Ru, and can change or remove the moments, and with them the order and any gap."]}, "run_times": {"this_property": ["r²SCAN+rVV10 single point with electric field gradients (16 atoms, 108 k-points, spin-polarised): 9 s on 16 vCPUs (AMD EPYC).", "r²SCAN+rVV10 single point (16 atoms, 108 k-points, spin-polarised): 14 s on 16 vCPUs (AMD EPYC).", "Together these used 6.1 vCPU-minutes."]}}